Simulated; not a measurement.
{"formula": "RbTl3Pu2Se6", "space_group": "C2/m", "property": "band gap", "method": {"name": "HSE06, without phonons or spin–orbit coupling", "program": "dft", "known_error": "In our tests HSE06 left no gap in two magnets that are measured to have one of about 1 eV or more."}, "notes": ["The calculation keeps the crystal's symmetry, so it could miss a gap that needs orbitals or charges to order, or atoms to pair.", "The remaining notes are on the crystal's structure and ground state.", "A partly filled 5f shell has several states in r²SCAN, and a calculation can end in one that is up to 0.1 eV per atom above the lowest, with another gap and another ranking of the magnetic orders.", "r²SCAN puts the filled 5f levels of plutonium too high and the empty ones too low, which can close a gap.", "r²SCAN+rVV10 can give a metal moments that are too large, or that the real one lacks, and can choose the wrong order."], "caution": "The crystal's structure or ground state is in some doubt; see the notes after the results.", "structure": {"cell": {"a": 19.31, "b": 4.261, "c": 9.022, "beta": 100.02}, "sites": [["Rb", "2a", 0, 0, 0], ["Tl", "2c", 0, 0, 0.5], ["Tl", "4i", 0.339, 0, 0.158], ["Pu", "4i", 0.3257, 0, 0.6554], ["Se", "4i", 0.1738, 0, 0.5672], ["Se", "4i", 0.1791, 0, 0.1345], ["Se", "4i", 0.4728, 0, 0.7048]], "relaxed_in": "r²SCAN+rVV10", "starting_structure": "a calculated one from the Alexandria database"}, "values": {"band_gap_eV": 0.0}, "ground_state": {"method": "r²SCAN+rVV10", "program": "dft", "energy_above_hull_meV_per_atom": 53, "band_gap_eV": 0.0, "band_gap_with_spin_orbit_eV": 0.0, "magnetic_order": "antiferromagnetic"}, "notes_on_the_results": {"notes": ["The valence and conduction bands overlap, by at least 0.18 eV.", "The remaining notes are on the crystal's structure and ground state.", "The ground state's moments on plutonium are the spins alone, without the orbital moments that spin–orbit coupling brings. The real moments on plutonium, and their order, may be quite different, or they may vanish.", "Spin–orbit coupling takes the ground state's density of states at the Fermi level from 0.28 to 0.62 per eV per atom. So large a change may come from a sharp peak, and is then unreliable."]}, "run_times": {"this_property": ["HSE06 single point with band energies, 2 runs (24 atoms, 12 k-points, bands at 8 k-points, spin-polarised): 28 to 47 min each on 32 vCPUs (Intel Xeon).", "PBEsol+U single point, 3 runs (24 atoms, 5 k-points, spin-polarised): 60 s to 2.8 min each on 4 vCPUs (Intel Xeon), summing to 4.8 min.", "PBEsol+U search for the lowest filling of the orbitals (24 atoms, 5 k-points, spin-polarised, light settings): 5.7 min on 4 vCPUs (Intel Xeon).", "Together these used 41 vCPU-hours."]}}